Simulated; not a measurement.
{"formula": "CdBe4Te5", "space_group": "I-4m2", "property": "Seebeck coefficient against doping and temperature", "of": {"carriers": "electrons"}, "method": {"name": "Boltzmann equation at a constant relaxation time, on HSE06's bands with spin–orbit coupling, as our own script fitted them to its levels and r²SCAN's", "program": "The DFT code and BoltzTraP2 26.3.1", "known_error": "In our only tests with gaps over 1 eV in r²SCAN, on three oxides and TiCoSb, whose gaps reach 2.2 eV, it fell short of all 14 measured coefficients, typically by a third. Our checks add no k-points between the lines that a note describes, so a value can occasionally be off by several times what they show, above all where many bands cross near an edge, as in a supercell."}, "notes": ["Each mass is that of one parabolic band with as many electrons and the same conductivity or Seebeck coefficient.", "While one sign of carrier conducts, the coefficient depends on how the relaxation time changes with energy, and not on its length. The second set of values has scattering in proportion to the density of states, which in doped crystals missed measurements by more, nearly always falling short, and sometimes had the wrong sign.", "Doping only moves the Fermi level in the static crystal's bands, which is crude at 10²¹ per cm³. Phonon drag and polarons are left out, and whether the crystal can be so doped or so heated isn't calculated.", "The remaining notes are on the crystal's structure and ground state.", "The gap in r²SCAN+rVV10 is typically 20 to 30% too narrow, by our tests.", "With spin–orbit coupling a gap in r²SCAN+rVV10 is usually too narrow, so it needn't be nearer the real one than the gap without."], "caution": "Some of these results are doubtful; see the notes after them.", "structure": {"cell": {"a": 4.074, "c": 29.612}, "sites": [["Cd", "2a", 0, 0, 0], ["Be", "4e", 0, 0, 0.2033], ["Be", "4e", 0, 0, 0.3905], ["Te", "2c", 0, 0.5, 0.25], ["Te", "4f", 0, 0.5, 0.0637], ["Te", "4f", 0, 0.5, 0.6565]], "relaxed_in": "r²SCAN+rVV10", "starting_structure": "a calculated one, made by putting other elements into a structure from the Materials Project or the Crystallography Open Database and relaxing it with the learned potential PET-OMat"}, "values": {"net_doping_per_cm3": [1e+18, 1e+19, 1e+20, 1e+21], "seebeck_coefficient_microvolt_per_K": {"300 K": [-436, -240, -106, -45], "600 K": [-566, -371, -205, -83], "900 K": [-652, -455, -270, -116]}, "seebeck_coefficient_with_scattering_by_density_of_states_microvolt_per_K": {"300 K": [-407, -210, -15, -30], "600 K": [-476, -278, -92, -45], "900 K": [-540, -342, -156, -56]}, "seebeck_coefficient_by_axis_microvolt_per_K": {"a": {"300 K": [-433, -237, -94, -44], "600 K": [-552, -357, -190, -82], "900 K": [-638, -442, -258, -115]}, "c": {"300 K": [null, null, null, -47], "600 K": [null, null, -315, -87], "900 K": [-738, -538, -332, -118]}}, "conductivity_over_relaxation_time_1e18_per_ohm_m_s": {"300 K": [0.067, 0.67, 5.9, 44], "600 K": [0.058, 0.57, 5.3, 43], "900 K": [0.05, 0.5, 4.8, 41]}, "conductivity_over_relaxation_time_by_axis_1e18_per_ohm_m_s": {"a": {"300 K": [0.1, 0.99, 8.4, 50], "600 K": [0.081, 0.79, 7.0, 50], "900 K": [0.065, 0.65, 6.1, 48]}, "c": {"300 K": [null, null, null, 30], "600 K": [null, null, 1.9, 28], "900 K": [0.02, 0.2, 2.2, 26]}}, "fermi_level_above_the_conduction_band_bottom_eV": {"300 K": [-0.07, 0.0, 0.11, 0.3], "600 K": [-0.2, -0.08, 0.06, 0.29], "900 K": [-0.37, -0.19, 0.0, 0.27]}, "conductivity_mass_in_electron_masses": {"300 K": [0.42, 0.42, 0.47, 0.64], "600 K": [0.49, 0.49, 0.53, 0.66], "900 K": [0.56, 0.56, 0.59, 0.69]}, "seebeck_mass_in_electron_masses": {"300 K": [0.64, 0.63, 0.83, 1.5], "600 K": [0.88, 0.89, 1.1, 1.5], "900 K": [1.1, 1.1, 1.2, 1.4]}, "highest_power_factor_over_relaxation_time_1e10_W_per_m_K2_s": {"300 K": 12, "600 K": 34, "900 K": 56}, "doping_at_that_power_factor_per_cm3": {"300 K": 4e+20, "600 K": 5e+20, "900 K": 7e+20}, "seebeck_coefficient_at_that_power_factor_microvolt_per_K": {"300 K": -82, "600 K": -119, "900 K": -140}, "with_a_coefficient_of_at_least_100_microvolt_per_K": {"highest_power_factor_over_relaxation_time_1e10_W_per_m_K2_s": {"300 K": 9.4}, "doping_at_that_power_factor_per_cm3": {"300 K": 2e+20}, "seebeck_coefficient_at_that_power_factor_microvolt_per_K": {"300 K": -100}}, "gap_of_these_bands_eV": 2.21}, "ground_state": {"method": "r²SCAN+rVV10", "program": "dft", "energy_above_hull_meV_per_atom": 34, "magnetic_order": "none"}, "notes_on_the_results": {"notes": ["The bands are r²SCAN's, corrected by a fit to HSE06's own levels at 36 k-points. Near the edges the fit misses a point that is left out of it by about 8 meV, on average.", "The bands have a gap of 2.21 eV, against a gap of 1.90 eV in r²SCAN with spin–orbit coupling.", "The sums count the calculated bands' states within 1.2 eV of the band edges, with BoltzTraP2's limit on the Fermi function's argument (fd._FD_XMAX) set to 60. For the second set, our script finds the mean squared velocity at each energy in bins of 0.005 meV, on up to eight randomly shifted k-meshes.", "BoltzTraP2 interpolated the bands from 277 k-points that symmetry leaves distinct, and misses further points near the edges by about 2 meV. The crystal's lattice planes lie up to 14.8 Å apart, so each k-point near a band edge was put on a line of 12 across the zone, at right angles to those planes. As a check, the sums were repeated with lines of half as many, and with a Fourier series that is smoother from one line to the next, each time with other random shifts. That changes the given tables of Seebeck coefficients and conductivities by 5% or less, with a coefficient's size taken as at least 86 μV/K and at most 500. Any that it changes by over 5%, or doesn't give, is null, as is an axis's coefficient wherever its conductivity is. So is any mass or power factor that rests on one, or itself changes by over 10%, or whose best doping isn't settled.", "The values without an axis are for grains of all orientations side by side. It can conduct under 5% as well along c as it does at best, so the coefficient there is of little use.", "The highest power factor is sought among the dopings of 10¹⁷ to 10²¹ per cm³ that give the coefficient the carriers' own sign, and leave the Fermi level within 0.5 eV of the gap. At 300 K its coefficient is under 100 μV/K in size, so the carriers' own conduction of heat would leave a poor thermoelectric."]}, "run_times": {"this_property": ["r²SCAN single point, 2 runs (10 atoms): 5 s (49 k-points) and 9 s (243 k-points) on 4 vCPUs.", "r²SCAN single point with band energies, 2 runs (10 atoms, 49 k-points): 5 s (bands at 9 k-points) and 26 s (bands at 33 k-points) on 4 vCPUs (Intel Xeon).", "r²SCAN+SOC single point with band energies, 3 runs (10 atoms, 49 k-points): from 14 s (bands at 30 k-points) to 40 s (bands at 99 k-points) on 16 vCPUs (AMD EPYC), summing to 73 s.", "r²SCAN+SOC single point with band energies, 2 runs (10 atoms, 49 k-points): 19 s (bands at 6 k-points) and 19 s (bands at 4 k-points) on 4 vCPUs (AMD EPYC).", "Gaussian-process model of a hybrid's correction to the bands, 3 runs: 1 to 2 s each on 4 vCPUs (AMD EPYC), summing to 4 s.", "HSE06+SOC single point with band energies, 2 runs (10 atoms, 25 k-points, light settings): 2.1 min (bands at 12 k-points) and 3.1 min (bands at 18 k-points) on 16 vCPUs (AMD EPYC).", "r²SCAN+SOC single point with band energies, 2 runs (10 atoms, 49 k-points): 37 s (bands at 82 k-points) and 42 s (bands at 83 k-points) on 16 vCPUs (Intel Xeon).", "BoltzTraP2, band interpolation and Boltzmann transport, 3 runs (10 atoms, 18 bands): from 10 s (178 irreducible k-points) to 11 s (277 irreducible k-points) on 4 vCPUs (AMD EPYC), summing to 31 s.", "Together these used 2.2 vCPU-hours."]}}